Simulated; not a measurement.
{"formula": "NiS", "space_group": "R3m", "property": "formation and cohesive energy", "units": {"formation energy": "eV per atom", "cohesive energy": "eV per atom"}, "notes": ["The measured volume is a single paper's, mostly at room temperature, and other papers' can differ from it by 1 or 2%.", "These energies are for 0 K, without zero-point motion, and without spin–orbit coupling unless their method names it.", "The starting structure is a measured one from the Crystallography Open Database, with 6 atoms in the primitive cell.", "Each ground state has the lowest of a few collinear magnetic orders, which needn't be the real crystal's.", "A method without structure_from relaxed the crystal itself. Its time sums all of its runs on this crystal, with any search of magnetic orders. A method with structure_from starts from that ground state, whose runs its time leaves out, and so does one with relaxed_again_from, which then relaxes the crystal by its own method. Runs on elements and free atoms, which many crystals share, are mostly left out too. Machines differ, so like runs' times can differ severalfold. K-points are counted before symmetry."], "notes_on_several_methods": [{"methods": ["MACE-MPA-0 (a learned potential that was trained on PBE), at its own relaxed structure and not DFT's", "PET-OMat (a learned potential that was trained on PBE), at its own relaxed structure and not DFT's", "PET-OMATPES (a learned potential that was trained on r²SCAN), at its own relaxed structure and not DFT's", "BEEF-vdW, with its ensemble's spread", "LAK", "MS2", "r²SCAN", "r²SCAN+D3", "r²SCAN+D4", "r²SCAN+rVV10", "RPA"], "note": "The ground state's runs didn't search the filling of the open d or f shell, so a state of lower energy, perhaps with a gap, may have been missed."}, {"methods": ["B3LYP", "HSE06", "HSE06+D3", "HSEsol", "PBE0", "r²SCAN0", "r²SCANh"], "note": "Elemental Ni's magnetic order and energy are in doubt, since its d orbitals have several states. In our tests in HSE06, a ferromagnet of lower symmetry lay 0.05 eV per atom below the cubic one that was compared."}], "caution": "Some of these results are doubtful; see the notes after them.", "calculated": {"learned potentials": [{"method": "MACE-MPA-0 (a learned potential that was trained on PBE), at its own relaxed structure and not DFT's", "program": "UPET 0.3.1; MACE 0.3.16; ASE 3.30", "values": {"formation energy": -0.348}, "vCPU_hours": 0.51, "longest_run": "The learned potentials MACE-MPA-0, PET-MAD, PET-OMat and PET-OMATPES, relaxation in each (32 atoms): 1.9 min on 4 vCPUs (AMD EPYC)", "time_is_shared_with": ["PET-OMATPES", "PET-OMat"]}, {"method": "PET-OMat (a learned potential that was trained on PBE), at its own relaxed structure and not DFT's", "program": "UPET 0.3.1; MACE 0.3.16; ASE 3.30", "values": {"formation energy": -0.339}, "vCPU_hours": 0.51, "longest_run": "The learned potentials MACE-MPA-0, PET-MAD, PET-OMat and PET-OMATPES, relaxation in each (32 atoms): 1.9 min on 4 vCPUs (AMD EPYC)", "time_is_shared_with": ["PET-OMATPES", "MACE-MPA-0"]}, {"method": "PET-OMATPES (a learned potential that was trained on r²SCAN), at its own relaxed structure and not DFT's", "program": "UPET 0.3.1; MACE 0.3.16; ASE 3.30", "values": {"formation energy": -0.433}, "vCPU_hours": 0.51, "longest_run": "The learned potentials MACE-MPA-0, PET-MAD, PET-OMat and PET-OMATPES, relaxation in each (32 atoms): 1.9 min on 4 vCPUs (AMD EPYC)", "time_is_shared_with": ["PET-OMat", "MACE-MPA-0"]}], "the local density approximation": [{"method": "LDA", "program": "our DFT code", "notes": ["Its PAW files were made for PBE, and in tests two programs' LDA formation energies typically differed by 0.01 eV per atom, and by 0.02 in oxides."], "values": {"formation energy": -0.525}, "volume_above_measured_percent": -8.2, "magnetic_order": "none", "vCPU_hours": 0.15, "longest_run": "Our DFT code, LDA single point (12 atoms, 216 k-points, spin-polarised, light settings): 17 s on 4 vCPUs (AMD EPYC)"}], "GGAs": [{"method": "BLYP", "program": "our DFT code", "values": {"formation energy": -0.302}, "volume_above_measured_percent": 6.8, "magnetic_order": "none", "vCPU_hours": 0.16, "longest_run": "Our DFT code, BLYP single point (12 atoms, 216 k-points, spin-polarised, light settings): 20 s on 4 vCPUs (AMD EPYC)"}, {"method": "PBE", "program": "VASP 6.6.1", "values": {"formation energy": -0.362}, "volume_above_measured_percent": -0.4, "magnetic_order": "none"}, {"method": "PBE", "program": "our DFT code", "values": {"formation energy": -0.369}, "volume_above_measured_percent": -0.7, "magnetic_order": "none", "vCPU_hours": 0.16, "longest_run": "Our DFT code, PBE single point (12 atoms, 216 k-points, spin-polarised, light settings): 23 s on 4 vCPUs (AMD EPYC)"}, {"method": "PBEsol", "program": "our DFT code", "values": {"formation energy": -0.47}, "volume_above_measured_percent": -5.6, "magnetic_order": "none", "vCPU_hours": 0.14, "longest_run": "Our DFT code, PBEsol single point with band energies (6 atoms, 686 k-points, bands at 333 k-points): 20 s on 4 vCPUs (AMD EPYC)"}, {"method": "PBEsol", "program": "VASP 6.6.1", "values": {"formation energy": -0.463}, "volume_above_measured_percent": -5.3, "magnetic_order": "none"}, {"method": "revPBE", "program": "our DFT code", "values": {"formation energy": -0.285}, "volume_above_measured_percent": 1.5, "magnetic_order": "none", "vCPU_hours": 0.16, "longest_run": "Our DFT code, revPBE single point (12 atoms, 216 k-points, spin-polarised, light settings): 19 s on 4 vCPUs (AMD EPYC)"}, {"method": "RPBE", "program": "our DFT code", "values": {"formation energy": -0.267}, "volume_above_measured_percent": 2.4, "magnetic_order": "none", "vCPU_hours": 0.17, "longest_run": "Our DFT code, RPBE single point (12 atoms, 216 k-points, spin-polarised, light settings): 23 s on 4 vCPUs (AMD EPYC)"}], "GGAs with dispersion forces": [{"method": "BEEF-vdW", "program": "VASP 6.6.1", "values": {"formation energy": -0.317}, "volume_above_measured_percent": 1.8, "magnetic_order": "none"}, {"method": "optB86b-vdW", "program": "VASP 6.6.1", "values": {"formation energy": -0.438}, "volume_above_measured_percent": -2.3, "magnetic_order": "none"}, {"method": "optB88-vdW", "program": "VASP 6.6.1", "values": {"formation energy": -0.43}, "volume_above_measured_percent": 0.2, "magnetic_order": "none"}, {"method": "PBE+D3", "program": "our DFT code", "caution": "Some of these results are doubtful; see the notes after them.", "values": {"formation energy": -0.452}, "volume_above_measured_percent": -4.1, "magnetic_order": "none", "vCPU_hours": 0.14, "longest_run": "Our DFT code, PBE+D3 single point (12 atoms, 216 k-points, spin-polarised, light settings): 22 s on 4 vCPUs (AMD EPYC)"}, {"method": "rev-vdW-DF2", "program": "VASP 6.6.1", "values": {"formation energy": -0.442}, "volume_above_measured_percent": -2.0, "magnetic_order": "none"}, {"method": "revPBE+D3", "program": "our DFT code", "caution": "Some of these results are doubtful; see the notes after them.", "values": {"formation energy": -0.481}, "volume_above_measured_percent": -5.4, "magnetic_order": "none", "vCPU_hours": 0.14, "longest_run": "Our DFT code, revPBE+D3 single point with band energies (6 atoms, 686 k-points, bands at 333 k-points): 20 s on 4 vCPUs (AMD EPYC)"}, {"method": "rVV10", "program": "VASP 6.6.1", "values": {"formation energy": -0.372}, "volume_above_measured_percent": 2.5, "magnetic_order": "none"}, {"method": "vdW-DF-cx", "program": "VASP 6.6.1", "values": {"formation energy": -0.456}, "volume_above_measured_percent": -4.1, "magnetic_order": "none"}, {"method": "vdW-DF2", "program": "VASP 6.6.1", "values": {"formation energy": -0.345}, "volume_above_measured_percent": 11.2, "magnetic_order": "none"}, {"method": "vdW-DF3-opt2", "program": "VASP 6.6.1", "values": {"formation energy": -0.454}, "volume_above_measured_percent": -2.5, "magnetic_order": "none"}, {"method": "BEEF-vdW, with its ensemble's spread", "program": "VASP 6.6.1", "relaxed_again_from": "r²SCAN", "uncertainty_of_the_calculation": {"formation energy": 0.09}, "values": {"formation energy": -0.317}}], "meta-GGAs": [{"method": "LAK", "program": "VASP 6.6.1", "values": {"formation energy": -0.481}, "volume_above_measured_percent": 9.9, "magnetic_order": "antiferromagnetic"}, {"method": "MS2", "program": "VASP 6.6.1", "notes": ["In our tests on magnetic metals, MS2's runs in VASP on one structure settled in states up to 0.17 eV per atom apart."], "values": {"formation energy": -0.407}, "volume_above_measured_percent": 2.0, "magnetic_order": "antiferromagnetic"}, {"method": "OFR2", "program": "VASP 6.6.1", "notes": ["In our tests this functional took one or more elements, which it isn't run on, to energies that seem too low by over 0.1 eV per atom. A compound could do the same."], "values": {"formation energy": -0.441}, "volume_above_measured_percent": -3.5, "magnetic_order": "none"}, {"method": "revTPSS", "program": "VASP 6.6.1", "notes": ["In our tests this functional took one or more elements, which it isn't run on, to energies that seem too low by over 0.1 eV per atom. A compound could do the same."], "values": {"formation energy": -0.32}, "volume_above_measured_percent": -3.9, "magnetic_order": "none"}, {"method": "r²SCAN", "program": "our DFT code", "values": {"formation energy": -0.454, "cohesive energy": 4.26}, "volume_above_measured_percent": -0.6, "magnetic_order": "antiferromagnetic", "vCPU_hours": 1.3, "longest_run": "Our DFT code, r²SCAN single point (12 atoms, 216 k-points, spin-polarised, light settings): 2.6 min on 16 vCPUs (Intel Xeon)"}, {"method": "r²SCAN", "program": "VASP 6.6.1", "values": {"formation energy": -0.456, "cohesive energy": 4.24}, "volume_above_measured_percent": 0.0, "magnetic_order": "antiferromagnetic"}, {"method": "r²SCAN+D3", "program": "our DFT code", "caution": "Some of these results are doubtful; see the notes after them.", "values": {"formation energy": -0.482}, "volume_above_measured_percent": -4.1, "magnetic_order": "antiferromagnetic, undecided", "vCPU_hours": 0.51, "longest_run": "Our DFT code, r²SCAN+D3 single point with band energies (12 atoms, 640 k-points, bands at 164 k-points, spin-polarised): 42 s on 16 vCPUs (Intel Xeon)"}, {"method": "r²SCAN+D4", "program": "our DFT code", "values": {"formation energy": -0.484}, "volume_above_measured_percent": -3.6, "magnetic_order": "antiferromagnetic, undecided", "vCPU_hours": 0.57, "longest_run": "Our DFT code, r²SCAN+D4 single point with band energies (12 atoms, 640 k-points, bands at 164 k-points, spin-polarised): 42 s on 16 vCPUs (Intel Xeon)"}, {"method": "r²SCAN+rVV10", "program": "our DFT code", "values": {"formation energy": -0.476, "cohesive energy": 4.47}, "volume_above_measured_percent": -3.6, "magnetic_order": "antiferromagnetic, undecided", "vCPU_hours": 0.55, "longest_run": "Our DFT code, r²SCAN+rVV10 single point with band energies (12 atoms, 640 k-points, bands at 164 k-points, spin-polarised): 44 s on 16 vCPUs (Intel Xeon)"}, {"method": "r²SCAN-L", "program": "VASP 6.6.1", "notes": ["In our tests this functional took one or more elements, which it isn't run on, to energies that seem too low by over 0.1 eV per atom. A compound could do the same."], "values": {"formation energy": -0.425}, "volume_above_measured_percent": -0.6, "magnetic_order": "none"}], "hybrid functionals": [{"method": "B3LYP", "program": "our DFT code", "values": {"formation energy": -0.492}, "volume_above_measured_percent": 11.7, "magnetic_order": "ferrimagnetic", "vCPU_hours": 266, "longest_run": "Our DFT code, B3LYP relaxation (12 atoms, 80 k-points, spin-polarised, 7 steps): 5.9 h on 16 vCPUs (Intel Xeon)"}, {"method": "HSE06", "program": "our DFT code", "values": {"formation energy": -0.58}, "volume_above_measured_percent": 6.3, "magnetic_order": "ferrimagnetic", "vCPU_hours": 279, "longest_run": "Our DFT code, HSE06 relaxation, unfinished (12 atoms, 80 k-points, spin-polarised): 5.0 h on 16 vCPUs (Intel Xeon)", "notes_on_the_results": {"notes": ["Its formation energy is from fcc Ni (space group Fm-3m, antiferromagnetic in the lowest state that our search found in HSE06, unlike the real metal) and orthorhombic S₈ (space group Fddd)."]}}, {"method": "HSE06+D3", "program": "our DFT code", "caution": "Some of these results are doubtful; see the notes after them.", "values": {"formation energy": -0.627}, "volume_above_measured_percent": 1.4, "magnetic_order": "ferrimagnetic, undecided", "vCPU_hours": 181, "longest_run": "Our DFT code, HSE06+D3 relaxation (12 atoms, 80 k-points, spin-polarised, 6 steps): 3.4 h on 16 vCPUs (Intel Xeon)"}, {"method": "HSEsol", "program": "our DFT code", "values": {"formation energy": -0.602}, "volume_above_measured_percent": 0.9, "magnetic_order": "ferrimagnetic", "vCPU_hours": 387, "longest_run": "Our DFT code, HSEsol relaxation, unfinished (12 atoms, 80 k-points, spin-polarised): 5.0 h on 16 vCPUs (Intel Xeon)"}, {"method": "PBE0", "program": "our DFT code", "values": {"formation energy": -0.58}, "volume_above_measured_percent": 6.1, "magnetic_order": "antiferromagnetic", "vCPU_hours": 244, "longest_run": "Our DFT code, PBE0 relaxation (12 atoms, 80 k-points, spin-polarised, 7 steps): 4.6 h on 16 vCPUs (AMD EPYC)", "notes_on_the_results": {"notes": ["Its formation energy is from fcc Ni (space group Fm-3m, antiferromagnetic in the lowest state that our search found in PBE0, unlike the real metal) and orthorhombic S₈ (space group Fddd)."]}}, {"method": "r²SCAN0", "program": "our DFT code", "values": {"formation energy": -0.722}, "volume_above_measured_percent": 8.4, "magnetic_order": "antiferromagnetic", "vCPU_hours": 248, "longest_run": "Our DFT code, r²SCAN0 relaxation (12 atoms, 80 k-points, spin-polarised, 7 steps): 5.7 h on 16 vCPUs (Intel Xeon)", "notes_on_the_results": {"notes": ["Its formation energy is from fcc Ni (space group Fm-3m, antiferromagnetic in the lowest state that our search found in r²SCAN0, unlike the real metal) and orthorhombic S₈ (space group Fddd)."]}}, {"method": "r²SCANh", "program": "our DFT code", "values": {"formation energy": -0.55}, "volume_above_measured_percent": 4.1, "magnetic_order": "antiferromagnetic", "vCPU_hours": 147, "longest_run": "Our DFT code, r²SCANh relaxation (12 atoms, 80 k-points, spin-polarised, 7 steps): 3.0 h on 16 vCPUs (Intel Xeon)"}], "the RPA": [{"method": "RPA", "program": "VASP 6.6.1", "structure_from": "r²SCAN", "magnetic_order_of_its_ground_state": "antiferromagnetic", "uncertainty_of_the_calculation": {"formation energy": 0.05, "cohesive energy": 0.31}, "notes": ["In our two tests on magnetic alloys the RPA was no surer than r²SCAN.", "The RPA's orbitals, r²SCAN's and not PBEsol's, were chosen here partly because they matched measured energies and volumes slightly better, in tests that may have included this crystal."], "values": {"formation energy": -0.37, "cohesive energy": 3.87}}]}, "without_a_value": [{"methods": ["SCAN in VASP"], "why": "Our set-up doesn't run it."}, {"methods": ["AM05 in VASP"], "why": "It ran, and gave no value of this that we count. Its report says: Elemental S couldn't be calculated in AM05, so there is no formation energy."}, {"methods": ["r²SCAN in ABINIT"], "why": "It gave no result. The electrons settled in another state when the bands were calculated."}, {"methods": ["PBE+U in our DFT code"], "why": "It ran, and gave no value of this that we count."}, {"methods": ["AFQMC on cohesion, on r²SCAN in our DFT code"], "why": "Our set-up doesn't run it: This set-up of AFQMC has no energy for a free atom of Ni."}, {"methods": ["diffusion Monte Carlo on cohesion, on r²SCAN in our DFT code"], "why": "Our set-up doesn't run it: As it's set up here, diffusion Monte Carlo takes only an insulator without moments, and this crystal isn't one."}], "notes_on_the_results": {"notes_on_several_methods": [{"methods": ["PBE+D3", "revPBE+D3", "r²SCAN+D3", "HSE06+D3"], "note": "D3's coefficients change steeply with this crystal's size, which may have given it a false cell, energy, modulus or magnetic order."}, {"methods": ["B3LYP", "HSE06", "HSE06+D3", "HSEsol"], "note": "Its ground state is ferrimagnetic by opposed spins, unequal in size or number, on sites that are all alike in the starting structure."}]}}